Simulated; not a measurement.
{"series": "Substitutional Fe at the Lomer edge dislocation in diamond-cubic elements", "what_changes": "the host", "about": "These values are gathered from the members' own records, and the series may have further members that aren't given here. A pair of members is compared in the methods that have both. The methods disagree on it if two put it in opposite orders, each by more than any stated margin, and it's otherwise too close to tell if one is within that margin. Signs are counted likewise. A percentage is null where the mean size is within the margin. Agreement between methods doesn't show that they're right.", "quantities": [{"quantity": "the binding energy at the best place found, with the Fermi level at mid-gap unless a note says otherwise, in eV (positive for attraction)", "methods_and_checks": ["Plane-wave PAW DFT, on periodic arrays of dislocations 1 to 4 nm apart. r²SCAN relaxed the structures, and the other methods are single points. This kind of calculation missed its small check against measurements. In Si, r²SCAN binds neutral O 44% and neutral B 90% more strongly than measured, and neutral Au 53% more weakly, though measurements average over sites. A weaker check of sites, mostly against images of nitride alloys, passed with 9 of 10: in eight cases in GaN, AlN and diamond (four from one experiment) r²SCAN puts the solute on the observed side of the core, as its size alone would, and in GaN it picks the dislocation that gathers more Al, but not the one that gathers more Mg. Binding energies in other hosts, and the charge levels, are unchecked."], "members": [{"member": "Si", "note": "Its charge is −1 at the core and −1 in the perfect crystal. Its record lists doubts.", "r²SCAN": 0.86, "HSE06": 1.08, "dielectric-dependent r²SCAN hybrid": 0.97}, {"member": "Ge", "note": "Its charge is −2 at the core and −1 in the perfect crystal. Its Fermi level is 12% of the way up the gap. In r²SCAN the clean cell would itself take up charge at that Fermi level, so the neutral line isn't the true reference there. Its record lists other doubts.", "r²SCAN": 0.65, "HSE06": 0.92, "dielectric-dependent r²SCAN hybrid": 0.66}], "agreement": {"margin": 0.03, "all methods": {"on_each_member's_sign": {"agree": 2, "disagree": 0}, "on_each_pair's_order": {"agree": 1, "disagree": 0}}, "HSE06 against r²SCAN": {"on_each_member's_sign": {"agree": 2, "disagree": 0}, "on_each_pair's_order": {"agree": 1, "disagree": 0}, "mean_difference": 0.245, "mean_absolute_difference_as_percent_of_the_mean_size": 32.5, "mean_absolute_difference_in_changes_between_members_as_percent_of_their_mean_size": 23.8}, "dielectric-dependent r²SCAN hybrid against r²SCAN": {"on_each_member's_sign": {"agree": 2, "disagree": 0}, "on_each_pair's_order": {"agree": 1, "disagree": 0}, "mean_difference": 0.06, "mean_absolute_difference_as_percent_of_the_mean_size": 7.9, "mean_absolute_difference_in_changes_between_members_as_percent_of_their_mean_size": 47.6}}}]}